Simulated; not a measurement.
{"formula": "Ni3Pa2O8", "space_group": "C2/m", "property": "effective masses", "method": {"name": "r²SCAN+U without spin–orbit coupling or phonons, as the bare bands' conductivity masses, averaged over each edge's carriers at 300 K", "program": "The DFT code and BoltzTraP2 26.3.1"}, "notes": ["A carrier's mass is the harmonic mean over directions.", "The distance to the next band is the least at one k-point, among the states within 0.1 eV of the edge.", "The masses are averaged over magnetic domains.", "The moments are held in their order, which a real crystal may have lost at 300 K. Another order, even of nearly the same energy, can halve or double a heavy mass.", "Values are capped at 50 mₑ. A heavier mass is only rough, and the interpolation's noise can make it far too light.", "These masses can depend strongly on the U, and with the same U two codes differed by a quarter in one of our tests. Real carriers in such a crystal may hop as small polarons, which are left out.", "In reality an actinide's 5f bands are much changed by spin–orbit coupling and by correlation, which are left out, so the figures for any edge that is made of them are only a rough guide.", "The remaining notes are on the crystal's structure and ground state.", "Few compounds of Pa have been made, so a missing competing phase is likelier than usual.", "In our tests on oxides of divalent Mn or Ni, the gap in r²SCAN with a U was mostly too narrow, by up to 1.8 eV.", "With spin–orbit coupling a gap in r²SCAN+U is usually too narrow, so it needn't be nearer the real one than the gap without.", "r²SCAN+U can choose the wrong magnetic order, or give one to a crystal that really has none."], "caution": "Some of these results are doubtful; see the notes after them.", "structure": {"cell": {"a": 9.327, "b": 6.841, "c": 4.956, "beta": 91.13}, "sites": [["Ni", "2a", 0, 0, 0], ["Ni", "4h", 0, 0.2239, 0.5], ["Pa", "4i", 0.3066, 0, 0.0668], ["O", "4i", 0.1198, 0, 0.3304], ["O", "4i", 0.4416, 0, 0.7331], ["O", "8j", 0.1407, 0.2002, 0.8296]], "relaxed_in": "r²SCAN+U (U = 2.4 eV on Ni)", "starting_structure": "a calculated one from the Alexandria database"}, "values": {"electron_mass_mₑ": 9.2, "electron_masses_by_direction_mₑ": {"along b": 6.4, "at 16° from the normal to the bc plane": 7.4, "at 16° from c": 31}, "electron_density_of_states_mass_mₑ": 13, "effective_density_of_conduction_states_at_300_K_per_cm3": 1.2e+21, "distance_to_the_next_conduction_band_of_its_spin_eV": 0.0, "hole_mass_mₑ": 14, "hole_masses_by_direction_mₑ": {"at 7° from the normal to the ab plane": 6.1, "at 7° from a": 34, "along b": "over 50"}, "hole_density_of_states_mass_mₑ": 12, "effective_density_of_valence_states_at_300_K_per_cm3": 1e+21, "distance_to_the_next_valence_band_of_its_spin_eV": 0.1}, "ground_state": {"method": "r²SCAN+U", "program": "dft", "energy_above_hull_meV_per_atom": 128, "magnetic_order": "antiferromagnetic"}, "notes_on_the_results": {"notes": ["Holes: 6.13 mₑ at 7° from the normal to the ab plane, 34.4 at 7° from a and 52 along b, with a harmonic mean of 14.2. Their density-of-states mass, with all bands and valleys, is 11.9 mₑ. At the edge's own wavevector, the next band of its spin lies 0.57 eV lower. Among the states within 0.1 eV of the edge, that vertical distance falls to about 0.10 eV.", "The magnetic cell is twice as large as the crystal's primitive cell. That folds the bands, so the next band can be the same one, brought from another wavevector."], "on_the_method": {"known_error": "We have no test on magnets or on bands as narrow as its electrons' and holes', whose masses depend strongly on the functional and the U, and whose real carriers often hop as small polarons."}}, "run_times": {"this_property": ["r²SCAN+U single point with band energies, 8 runs (26 atoms, 120 k-points, spin-polarised): from 2.1 min to 6.6 min (both of those: bands at 160 k-points) on 16 vCPUs, summing to 31 min.", "BoltzTraP2, band interpolation and Boltzmann transport (26 atoms, 28 bands, 461 irreducible k-points): 12 s on 4 vCPUs (AMD EPYC).", "Together these used 8.4 vCPU-hours."]}}